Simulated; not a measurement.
{"formula": "In2Te2Se", "space_group": "Cc", "property": "spontaneous polarisation and its reversal", "method": {"name": "r²SCAN+rVV10, by the Berry phase along a path from a relaxed non-polar structure, at 0 K", "program": "The DFT code, with our own scripts for that structure, the path, the branch and the barrier", "known_error": "The error of these figures isn't known, since our tests against measurement counted no such run."}, "notes": ["Of five far references that were found, DFT was given only the two that a learned potential, PET-OMat, chose after relaxing each itself. No value here is the potential's.", "References were sought only in the crystal's primitive cell. An antipolar order that needs a larger cell wasn't tried, and could lie far lower, even below the crystal.", "The search can miss a real ferroelectric, as in our tests it did NaNO₂, which reverses by turning its groups.", "The values leave out spin–orbit coupling.", "The remaining notes are on the crystal's structure and ground state.", "The gap in r²SCAN+rVV10 is typically 20 to 30% too narrow, by our tests.", "With spin–orbit coupling a gap in r²SCAN+rVV10 is usually too narrow, so it needn't be nearer the real one than the gap without."], "caution": "Some of these results are doubtful; see the notes after them.", "structure": {"cell": {"a": 7.445, "b": 12.829, "c": 7.536, "beta": 109.44}, "sites": [["In", "4a", 0, 0.0895, 0], ["In", "4a", 0.046, 0.2575, 0.5094], ["Te", "4a", 0.1494, 0.2773, 0.9034], ["Te", "4a", 0.1939, 0.076, 0.3937], ["Se", "4a", 0.1397, 0.4185, 0.3629]], "relaxed_in": "r²SCAN+rVV10", "starting_structure": "a calculated one, made by putting other elements into a structure from the Materials Project or the Crystallography Open Database and relaxing it with the learned potential PET-OMat"}, "values": {"spontaneous_polarisation_μC_per_cm2": null, "switching_barrier_upper_bound_meV_per_atom": null, "polar_well_depth_upper_bound_meV_per_atom": null, "ideal_switching_field_upper_bound_MV_per_cm": null}, "ground_state": {"method": "r²SCAN+rVV10", "program": "dft", "energy_above_hull_meV_per_atom": 11, "magnetic_order": "none"}, "notes_on_the_results": {"notes": ["This run failed a check, so its figures are only in these notes, as calculated, and aren't given as values. The route that was found is so long and so high that it says little of the crystal's own polarisation.", "The polarisation came out as 58.7 μC/cm², along [0.96 0 1]. The polarisation is the change from the reference, a non-polar structure halfway to the reversed crystal, on the one branch that the Berry phase follows over 10 points of a path from there to the crystal, which are interpolated and not relaxed. It is the charge that this route carries, and one that moves other atoms, or turns whole molecules, can give another size or the opposite sign.", "Relaxed with its symmetry held, the reference has space group C2/c, and came out 204 meV per atom above the crystal.", "With its own axes and origin, it has a = 8.358 Å, b = 13.639 Å, c = 7.377 Å and beta = 121.95°, with In at 8f (0.2026, 0.1857, 0.2435), Te at 4e (0, 0.3537, 0.25), Te at 4e (0, 0.7846, 0.25) and Se at 4e (0, 0.0465, 0.25).", "From the reference to the crystal, the crystal's sites move along the polarisation by In1 +1.30, In2 +1.08, Te1 +0.23, Te2 +0.36 and Se 0.00 Å, measured from the mean of the Se atoms. The largest shift in any direction is 1.80 Å, of In.", "Barrier to reversal: at most 274 meV per atom, at 52% of the way from the crystal to the reference. The points between the two are interpolated and not relaxed, so the hump may be far smaller or absent on a better path, and another route could be easier. Without the hump, the barrier would be the reference's own height.", "Ideal switching field: at most 122 MV/cm, from the path's steepest slope of the energy against the polarisation, with the whole crystal turning over at once. Real crystals switch at far lower fields, by moving the walls between domains, if they don't break down first.", "The path has a gap at every point that was calculated, and the reference's is 0.60 eV.", "Another reference, in space group C2/c, lies 103 meV per atom above the crystal, so the polar well is at most that deep. It gives no polarisation, since it has no gap, or one under 0.15 eV, in r²SCAN+rVV10 (whose gaps are usually too narrow).", "The search found only far references, which take a large shear, or a shift of over 1.2 Å for some atom or 0.56 Å as a root mean square. A real crystal may well not switch by so long a route."]}, "run_times": {"this_property": ["The learned potential PET-OMat, screening of polarisation-switching paths (10 atoms, 5 paths): 31 s on 4 vCPUs (AMD EPYC).", "r²SCAN+rVV10 relaxation, 5 runs (10 atoms): from 12 s (108 k-points, 2 steps) to 28 s (135 k-points, 11 steps) on 16 vCPUs (AMD EPYC), summing to 84 s.", "r²SCAN+rVV10 single point (10 atoms, 288 k-points): 16 s on 16 vCPUs (AMD EPYC).", "r²SCAN+rVV10 single point with band energies, 2 runs (10 atoms, 80 k-points): 9 s (bands at 15 k-points) and 18 s (bands at 127 k-points) on 16 vCPUs (AMD EPYC).", "r²SCAN+rVV10 single point with band energies (10 atoms, 80 k-points, bands at 5 k-points): 15 s on 4 vCPUs (AMD EPYC).", "r²SCAN+rVV10 single point with Berry-phase polarisation, 10 runs (10 atoms, 5×5×5 k-mesh): 44 to 59 s each on 16 vCPUs (AMD EPYC), summing to 8.4 min.", "Together these used 2.9 vCPU-hours."]}}